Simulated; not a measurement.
{"formula": "LaAsO4", "space_group": "I4_1/amd", "property": "band gap", "method": {"name": "HSE06, without phonons or spin–orbit coupling, but for the values that name the coupling", "program": "dft"}, "notes": ["Coordinates of k are in the reciprocal axes of the conventional cell."], "caution": "The crystal's structure or ground state is in some doubt; see the notes after the results.", "values": {"band_gap_eV": 6.1, "gap_type": "indirect, but nearly direct", "valence_top_at": "zone-boundary point k = (0.5, 0, 0.5)", "conduction_bottom_at": "Γ", "least_direct_gap_eV": 6.12, "least_direct_gap_at": "Γ", "band_gap_with_spin_orbit_eV": 6.11}, "structure": {"origin_choice": 2, "cell": {"a": 7.401, "c": 6.568}, "sites": [["La", "4a", 0, 0.75, 0.125], ["As", "4b", 0, 0.25, 0.375], ["O", "16h", 0, 0.0731, 0.2118]], "relaxed_in": "r²SCAN", "starting_structure": "a calculated one from the Alexandria database"}, "ground_state": {"method": "r²SCAN", "program": "dft", "energy_above_hull_meV_per_atom": 15, "band_gap_eV": 4.86, "magnetic_order": "none"}, "notes_on_the_results": {"notes": ["The gap with spin–orbit coupling is HSE06's, plus the 0.01 eV that the coupling adds to the gap in r²SCAN on this structure.", "The remaining notes are on the crystal's structure and ground state.", "The crystal lies 15 meV per atom above another structure of this formula, one from the Materials Project in space group P2_1/c."], "on_the_method": {"known_error": "In our tests on 19 crystals other than halides to which it gave over 6 eV, HSE06 missed the measured gap, mostly an edge of absorption, by 0.65 eV on average, and was usually too narrow."}}, "run_times": {"this_property": ["HSE06 single point with band energies (12 atoms, 3×3×3 k-mesh, bands at 5 k-points): 11 s on 16 vCPUs (AMD EPYC).", "r²SCAN+SOC single point with band energies (12 atoms, 45 k-points, with a search for the band edges over many further k-points): 12 s on 16 vCPUs (AMD EPYC).", "Together these used 6.1 vCPU-minutes.", "Of these, the runs added for a study of the band edges with spin–orbit coupling (methods run: r²SCAN+SOC) used 3.2 vCPU-minutes.", "A calculation may also rest on runs that weren't added for it."]}}